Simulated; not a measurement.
{"formula": "Pt2SnSi", "space_group": "Pmmn", "property": "plasma frequency and Fermi velocity", "method": {"name": "r²SCAN", "program": "The DFT code and BoltzTraP2 26.3.1", "known_error": "In our tests on 28 metals, its plasma frequencies missed the measured ones by 13% in the median and were mostly too high, most of all in the magnets Fe and FeSn, at 1.7 and 2.6 times the measured."}, "notes": ["BoltzTraP2 interpolated the bands from 2886 irreducible k-points. The sums over the Fermi surface are at 300 K, without spin–orbit coupling. The plasma frequency is Drude's, unscreened. All electrons are taken to have one mean free path λ, which isn't calculated. Correlations that make electrons heavier are left out."], "structure": {"origin_choice": 2, "cell": {"a": 3.89, "b": 5.409, "c": 6.828}, "sites": [["Pt", "4e", 0.25, 0.0044, 0.2134], ["Sn", "2a", 0.25, 0.25, 0.5809], ["Si", "2b", 0.25, 0.75, 0.9161]], "relaxed_in": "r²SCAN", "starting_structure": "a calculated one from the Alexandria database"}, "values": {"plasma_frequency_eV": 6.15, "rms_fermi_velocity_1e5_m_per_s": 9.24, "resistivity_times_mean_free_path_1e-16_ohm_m2": 12.6, "lowest_plasma_frequency_eV": 5.0, "highest_plasma_frequency_eV": 7.42, "resistivity_times_mean_free_path_along_best_axis_1e-16_ohm_m2": 8.87, "resistivity_times_mean_free_path_along_worst_axis_1e-16_ohm_m2": 18.9}, "ground_state": {"method": "r²SCAN", "program": "dft", "energy_above_hull_meV_per_atom": 32, "magnetic_order": "none"}, "notes_on_the_results": {"notes": ["The plasma frequency is 7.42 eV along a, 5.76 along c and 5.00 along b, with a root mean square of 6.15. On their own k-mesh, these sums have 0.30 states per eV and atom at the Fermi level.", "The resistivity times λ is 8.87 × 10⁻¹⁶ Ω m² along a, 13.7 along c and 18.9 along b, with a harmonic mean of 12.6.", "The remaining notes are on the crystal's structure and ground state.", "The crystal's relaxation began in space group P2_1/m with 8 atoms in the primitive cell, and ended within 0.03 Å of the higher symmetry of space group Pmmn."]}, "run_times": {"this_property": ["r²SCAN single point with band energies, 9 runs (8 atoms, 280 k-points): from 8 s (bands at 161 k-points) to 18 s (bands at 962 k-points) on 16 vCPUs, summing to 1.9 min.", "BoltzTraP2, band interpolation and Boltzmann transport, 4 runs (8 atoms): from 16 s (7 bands, 161 irreducible k-points) to 80 s (8 bands, 2,886 irreducible k-points) on 4 vCPUs (AMD EPYC), summing to 2.3 min.", "Together these used 40 vCPU-minutes."]}}